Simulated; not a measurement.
{"formula": "Cs2Si(OH)6", "space_group": "R-3", "property": "relaxed structure and formation energy", "method": {"name": "r²SCAN", "program": "dft", "known_error": "On oxides and halides in our tests, it missed measured formation enthalpies by 0.07 eV per atom and volumes by 1% on average. Its competing phases and elements may have used any of our builds. Put on one zero, their energies agreed within 0.13 meV per atom in nine of ten, but about one magnetic run in fifty ended in another state."}, "notes": ["The hull is built from a list of measured and predicted phases of these elements, in the same method. Most of those were relaxed by a learned potential and then loosely by DFT, which in a few left the potential's cell as it was.", "The formation energy leaves out zero-point energy, which matters with so much hydrogen.", "Our list of phases has no other structure of this formula, so none was compared.", "The gap in r²SCAN is typically 20 to 30% too narrow, by our tests."], "values": {"formation_energy_eV_per_atom": -1.596, "energy_above_hull_meV_per_atom": 75, "cohesive_energy_eV_per_atom": 4.07, "band_gap_eV": 4.96, "gap_is_direct": false, "least_direct_gap_eV": 5.02, "density_g_per_cm3": 3.49, "volume_Å3_per_atom": 12.54, "magnetic_order": "none", "dimensions_of_bonding": 3, "is_polar": false, "nearest_neighbours_Å": {"H–O": 0.96, "Si–O": 1.81, "Cs–O": 3.03}, "neighbours": {"Cs": "9 O (3 at 3.03, 3 at 3.22 and 3 at 3.29 Å) [3 more O at 3.91 Å]", "Si": "6 O at 1.81 Å [SiO₆ octahedron]", "O": "1 H at 0.96 Å, 1 Si at 1.81 Å and 3 Cs (1 at 3.03, 1 at 3.22 and 1 at 3.29 Å)", "H": "1 O at 0.96 Å, facing 1 O at 2.62 Å (O–H···O 164°)"}, "shortest_distances_of_other_pairs_Å": {"Cs–Si": 3.96}, "lowest_mixture_of_other_formulas": [{"formula": "CsOH·2H2O", "space_group": "Pca2_1", "share_of_atoms": 0.6, "formation_energy_eV_per_atom": -1.227, "structure_is_from": "the Materials Project"}, {"formula": "CsSiO2(OH)", "space_group": "Aem2", "share_of_atoms": 0.4, "formation_energy_eV_per_atom": -2.339, "structure_is_by_analogy": true}], "energy_above_that_mixture_meV_per_atom": 75}, "structure": {"cell": {"a": 6.959, "c": 13.458}, "sites": [["Cs", "6c", 0, 0, 0.2944], ["Si", "3a", 0, 0, 0], ["O", "18f", 0.0944, 0.4961, 0.7431], ["H", "18f", 0.066, 0.5937, 0.7833]], "relaxed_in": "r²SCAN", "before_relaxation": {"source": "a guess, made by putting other elements into a structure that a learned potential had relaxed, and scaling its cell", "space_group": "R-3", "cell": {"a": 6.806, "c": 12.584}, "sites": [["Cs", "6c", 0, 0, 0.3013], ["Si", "3a", 0, 0, 0], ["O", "18f", 0.0665, 0.4822, 0.7577], ["H", "18f", 0.0394, 0.58, 0.7963]]}}, "notes_on_the_results": {"notes": ["DFT reaches this structure both by itself and after a learned potential has taken the relaxation's first steps. No distortion of lower symmetry was looked for, except any that an order of spins or orbitals brings, so the crystal may be unstable against one.", "The formation energy is relative to bcc Cs, H₂ molecules, diamond Si and O₂ molecules.", "No moments survive from a start with parallel spins.", "The band gap is indirect, from the zone-boundary point k = (0.5, 0, 0.5) to Γ. The least direct gap lies at Γ. Here k is in the reciprocal axes of the conventional cell."]}, "run_times": {"relaxation_and_ground_state": ["The learned potential PET-MAD, first guess at the structure, which DFT may not use (15 atoms): 16 s on 4 vCPUs (AMD EPYC).", "r²SCAN single point, 3 runs (15 atoms): from 10 s (6×6×6 k-mesh) to 13 s (4×4×4 k-mesh, spin-polarised) on 4 vCPUs (Intel Xeon), summing to 35 s.", "r²SCAN relaxation, 3 runs (15 atoms): from 8 s (50 k-points, 7 steps) to 21 s (50 k-points, 9 steps) on 4 vCPUs (Intel Xeon), summing to 40 s.", "r²SCAN single point with band energies (15 atoms, 50 k-points, bands at 81 k-points): 6 s on 16 vCPUs (Intel Xeon).", "r²SCAN single point with band energies (15 atoms, 50 k-points, bands at 18 k-points): 6 s on 4 vCPUs (Intel Xeon).", "Together these used 8.1 vCPU-minutes."]}}